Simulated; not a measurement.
{"formula": "Ta2S8I", "space_group": "I422", "property": "electric field gradients and quadrupole couplings", "method": {"name": "r²SCAN+rVV10", "program": "dft", "known_error": "In our tests on 74 crystals, 83 quadrupole couplings of various elements lay typically 10% from the measured ones, and within 25% four times in five, though small ones can be far off."}, "notes": ["The gradients are for atoms at rest. Vzz is the tensor's principal value of largest size. A coupling is the size of eQVzz/h, for the isotope's tabulated quadrupole moment Q (Stone, IAEA, INDC(NDS)-0833, 2021). A site's number counts its element's sites in the structure's order.", "Spin–orbit coupling is left out, which can move the gradients at and beside Ta and I. In our tests it moved some heavy elements' by next to nothing, and Bi's in Bi₂Se₃ by over half."], "caution": "Some of these results are doubtful; see the notes after them.", "structure": {"cell": {"a": 9.141, "c": 12.369}, "sites": [["Ta", "4c", 0, 0.5, 0], ["Ta", "4d", 0, 0.5, 0.25], ["S", "16k", 0.0385, 0.2884, 0.37], ["S", "16k", 0.1262, 0.3225, 0.8799], ["I", "4e", 0, 0, 0.1556]], "relaxed_in": "r²SCAN+rVV10", "starting_structure": "a guess, made by putting other elements into another crystal's structure, and relaxing or resizing it with learned potentials"}, "values": {"sites": {"Ta1": {"Vzz_1e21_V_per_m2": -1.01, "asymmetry": 0.63, "isotope": "181Ta", "quadrupole_coupling_size_MHz": 77.1, "highest_NQR_line_MHz": 15.9}, "Ta2": {"Vzz_1e21_V_per_m2": -4.95, "asymmetry": 0.66, "isotope": "181Ta", "quadrupole_coupling_size_MHz": 379, "highest_NQR_line_MHz": 77.5}, "S1": {"Vzz_1e21_V_per_m2": 18.0, "asymmetry": 0.07, "isotope": "33S", "quadrupole_coupling_size_MHz": 30.2, "highest_NQR_line_MHz": 15.1}, "S2": {"Vzz_1e21_V_per_m2": 21.5, "asymmetry": 0.02, "isotope": "33S", "quadrupole_coupling_size_MHz": 36.0, "highest_NQR_line_MHz": 18.0}, "I": {"Vzz_1e21_V_per_m2": -23.8, "asymmetry": 0.0, "Vzz_axis": "along c", "isotope": "127I", "quadrupole_coupling_size_MHz": 397, "highest_NQR_line_MHz": 119}}}, "ground_state": {"method": "r²SCAN+rVV10", "program": "dft", "energy_above_hull_meV_per_atom": 21, "magnetic_order": "none"}, "notes_on_the_results": {"notes": ["At I, a coarser mesh of k-points changes the gradient by 5%.", "By Löwdin's projections, I's p orbital along the axis of Vzz holds 1.90 electrons, and the two across it 1.73 each on average. These counts move charge from anions to cations, so they compare only between sites with like neighbours, and to about 0.03 electron. In our tests an imbalance of under 0.2 electron followed the gradient poorly.", "At Ta1, Ta2, S1 and S2, a coarser mesh of k-points may change the gradient by up to a quarter, or by 0.04 × 10²¹ V/m² where it is small.", "The remaining notes are on the crystal's structure and ground state.", "The ground state's bands, in r²SCAN+rVV10, touch or overlap only slightly, and that functional can close a real gap."]}, "run_times": {"this_property": ["r²SCAN+rVV10 single point with electric field gradients, 2 runs (22 atoms): 24 s (192 k-points) and 51 s (7×7×7 k-mesh) on 16 vCPUs (Intel Xeon).", "r²SCAN+rVV10 single point (22 atoms, 192 k-points): 44 s on 16 vCPUs (Intel Xeon).", "Together these used 32 vCPU-minutes."]}}